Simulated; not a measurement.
{"formula": "Pb3(BO3)2", "space_group": "C2/m", "property": "electric field gradients and quadrupole couplings", "method": {"name": "r²SCAN+rVV10", "program": "dft", "known_error": "In our tests on 74 crystals, 83 quadrupole couplings of various elements lay typically 10% from the measured ones, and within 25% four times in five, though small ones can be far off."}, "notes": ["The gradients are for atoms at rest. Vzz is the tensor's principal value of largest size. A coupling is the size of eQVzz/h, for the isotope's tabulated quadrupole moment Q (Stone, IAEA, INDC(NDS)-0833, 2021). A site's number counts its element's sites in the structure's order.", "Spin–orbit coupling is left out, which can move the gradients at and beside Pb. In our tests it moved some heavy elements' by next to nothing, and Bi's in Bi₂Se₃ by over half.", "We haven't compared a gradient at Pb1 and Pb2 with measurement, so the known error doesn't cover it.", "The remaining notes are on the crystal's structure and ground state.", "The gap in r²SCAN+rVV10 is typically 20 to 30% too narrow, by our tests.", "With spin–orbit coupling a gap in r²SCAN+rVV10 is usually too narrow, so it needn't be nearer the real one than the gap without."], "caution": "Some of these results are doubtful; see the notes after them.", "values": {"sites": {"Pb1": {"Vzz_1e21_V_per_m2": -7.81, "asymmetry": 0.32}, "Pb2": {"Vzz_1e21_V_per_m2": -33.4, "asymmetry": 0.05}, "B": {"Vzz_1e21_V_per_m2": 2.65, "asymmetry": 0.07, "Vzz_axis": "at 88° to its shortest bond (to O)", "isotope": "11B", "quadrupole_coupling_size_MHz": 2.6, "highest_NQR_line_MHz": 1.3}, "O1": {"Vzz_1e21_V_per_m2": -6.54, "asymmetry": 0.68, "isotope": "17O", "quadrupole_coupling_size_MHz": 4.05, "highest_NQR_line_MHz": 1.13}, "O2": {"Vzz_1e21_V_per_m2": -3.57, "asymmetry": 0.99, "isotope": "17O", "quadrupole_coupling_size_MHz": 2.21, "highest_NQR_line_MHz": 0.586}}}, "structure": {"cell": {"a": 6.275, "b": 5.405, "c": 9.612, "beta": 93.6}, "sites": [["Pb", "2a", 0, 0, 0], ["Pb", "4i", 0.2275, 0, 0.3556], ["B", "4i", 0.3186, 0, 0.7701], ["O", "4i", 0.413, 0, 0.6433], ["O", "8j", 0.2391, 0.2795, 0.1709]], "relaxed_in": "r²SCAN+rVV10", "starting_structure": "a calculated one from the Alexandria database"}, "ground_state": {"method": "r²SCAN+rVV10", "program": "dft", "energy_above_hull_meV_per_atom": 27, "magnetic_order": "none"}, "notes_on_the_results": {"notes": ["By Löwdin's projections, B's p orbital along the axis of Vzz holds 0.55 electrons, and the two across it 0.65 each on average. These counts move charge from anions to cations, so they compare only between sites with like neighbours, and to about 0.03 electron. In our tests an imbalance of under 0.2 electron followed the gradient poorly.", "Where the asymmetry is near 1, Vzz's sign and axis say little."]}, "run_times": {"this_property": ["r²SCAN+rVV10 single point with electric field gradients (11 atoms, 240 k-points): 4 s on 16 vCPUs (AMD EPYC).", "r²SCAN+rVV10 single point (11 atoms, 240 k-points): 15 s on 16 vCPUs (Intel Xeon).", "Together these used 5.1 vCPU-minutes."]}}